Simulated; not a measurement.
{"formula": "C2H6NI2", "space_group": "P-1", "property": "electric field gradients and quadrupole couplings", "method": {"name": "r²SCAN+rVV10", "program": "dft", "known_error": "In our tests on 74 crystals, 83 quadrupole couplings of various elements lay typically 10% from the measured ones, and within 25% four times in five, though small ones can be far off."}, "notes": ["The gradients are for atoms at rest. Vzz is the tensor's principal value of largest size. A coupling is the size of eQVzz/h, for the isotope's tabulated quadrupole moment Q (Stone, IAEA, INDC(NDS)-0833, 2021). A site's number counts its element's sites in the structure's order.", "Spin–orbit coupling is left out, which can move the gradients at and beside I. In our tests it moved some heavy elements' by next to nothing, and Bi's in Bi₂Se₃ by over half.", "Our tests had no ²H, and no ¹⁴N in a molecule. Where water or a CH₃, NH₃ or NH₄ group turns, a measured coupling is an average, and can be far smaller.", "The remaining notes are on the crystal's structure and ground state.", "With spin–orbit coupling a gap in r²SCAN+rVV10 is usually too narrow, so it needn't be nearer the real one than the gap without."], "caution": "The crystal's structure or ground state is in some doubt; see the notes after the results.", "values": {"sites": {"C1": {"Vzz_1e21_V_per_m2": 4.04, "asymmetry": 0.38}, "C2": {"Vzz_1e21_V_per_m2": 3.94, "asymmetry": 0.34}, "H1": {"Vzz_1e21_V_per_m2": 2.7, "asymmetry": 0.01, "isotope": "2H", "quadrupole_coupling_size_MHz": 0.186, "highest_NQR_line_MHz": 0.14}, "H2": {"Vzz_1e21_V_per_m2": 2.64, "asymmetry": 0.07, "isotope": "2H", "quadrupole_coupling_size_MHz": 0.182, "highest_NQR_line_MHz": 0.14}, "H3": {"Vzz_1e21_V_per_m2": 2.62, "asymmetry": 0.07, "isotope": "2H", "quadrupole_coupling_size_MHz": 0.181, "highest_NQR_line_MHz": 0.139}, "H4": {"Vzz_1e21_V_per_m2": 2.59, "asymmetry": 0.07, "isotope": "2H", "quadrupole_coupling_size_MHz": 0.179, "highest_NQR_line_MHz": 0.137}, "H5": {"Vzz_1e21_V_per_m2": 2.61, "asymmetry": 0.06, "isotope": "2H", "quadrupole_coupling_size_MHz": 0.18, "highest_NQR_line_MHz": 0.138}, "H6": {"Vzz_1e21_V_per_m2": 2.86, "asymmetry": 0.03, "isotope": "2H", "quadrupole_coupling_size_MHz": 0.197, "highest_NQR_line_MHz": 0.149}, "N": {"Vzz_1e21_V_per_m2": -1.58, "asymmetry": 0.76, "isotope": "14N", "quadrupole_coupling_size_MHz": 0.779, "highest_NQR_line_MHz": 0.733}, "I1": {"Vzz_1e21_V_per_m2": 25.7, "asymmetry": 0.32, "Vzz_axis": "at 62° to the line to its nearest atom, an H", "isotope": "127I", "quadrupole_coupling_size_MHz": 427, "highest_NQR_line_MHz": 126}, "I2": {"Vzz_1e21_V_per_m2": 116, "asymmetry": 0.03, "Vzz_axis": "towards a neighbouring I", "isotope": "127I", "quadrupole_coupling_size_MHz": 1928, "highest_NQR_line_MHz": 578}}}, "structure": {"cell": {"a": 6.517, "b": 7.391, "c": 8.082, "alpha": 63.67, "beta": 66.5, "gamma": 69.41}, "sites": [["C", "2i", 0.1076, 0.3259, 0.1357], ["C", "2i", 0.1141, 0.5344, 0.7967], ["H", "2i", 0.0044, 0.2574, 0.9573], ["H", "2i", 0.1147, 0.1686, 0.239], ["H", "2i", 0.1224, 0.5244, 0.6635], ["H", "2i", 0.256, 0.3782, 0.1155], ["H", "2i", 0.2638, 0.588, 0.7719], ["H", "2i", 0.2857, 0.2305, 0.9021], ["N", "2i", 0.1291, 0.3224, 0.9462], ["I", "2i", 0.2725, 0.755, 0.1958], ["I", "2i", 0.27, 0.0764, 0.5896]], "relaxed_in": "r²SCAN+rVV10", "starting_structure": "a measured one from the Crystallography Open Database"}, "ground_state": {"method": "r²SCAN+rVV10", "program": "dft", "energy_above_hull_meV_per_atom": 91, "magnetic_order": "none"}, "notes_on_the_results": {"notes": ["By Löwdin's projections, I1's p orbital along the axis of Vzz holds 1.74 electrons, and the two across it 1.93 each on average; I2's p orbital along the axis of Vzz holds 1.20 electrons, and the two across it 1.97 each on average. These counts move charge from anions to cations, so they compare only between sites with like neighbours, and to about 0.03 electron. In our tests such counts followed large changes of a gradient, but not always those of about 10%.", "The remaining notes are on the crystal's structure and ground state.", "In our tests on crystals of molecules, so narrow a gap in r²SCAN+rVV10 was typically 25 to 40% narrower than HSE06's, which may itself be too narrow."]}, "run_times": {"this_property": ["r²SCAN+rVV10 single point with electric field gradients (22 atoms, 120 k-points): 19 s on 16 vCPUs (Intel Xeon).", "r²SCAN+rVV10 single point (22 atoms, 120 k-points): 20 s on 16 vCPUs (Intel Xeon).", "Together these used 10 vCPU-minutes."]}}